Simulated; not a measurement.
{"formula": "Li2CeYSe4", "space_group": "P2/m", "property": "band gap", "method": {"name": "HSE06, without phonons or spin–orbit coupling", "program": "dft", "known_error": "We have no test on such magnets, and in our tests on 44 magnetic insulators of 3d metals HSE06 missed the measured gap by 0.7 eV on average."}, "notes": ["The least direct gap is taken within one spin.", "Coordinates of k are in the reciprocal axes of the conventional cell.", "The remaining notes are on the crystal's structure and ground state.", "r²SCAN leaves the 4f electron of trivalent Ce at the Fermi level, which can make an insulator a metal. A partly filled 4f shell has several states in r²SCAN, and a calculation can end in one that is up to 0.1 eV per atom above the lowest.", "r²SCAN can choose the wrong magnetic order, or give one to a crystal that really has none."], "caution": "The crystal's structure or ground state is in some doubt; see the notes after the results.", "structure": {"cell": {"a": 6.93, "b": 4.155, "c": 7.205, "beta": 110.18}, "sites": [["Li", "1a", 0, 0, 0], ["Li", "1f", 0, 0.5, 0.5], ["Ce", "1e", 0.5, 0.5, 0], ["Y", "1g", 0.5, 0, 0.5], ["Se", "2m", 0.2433, 0, 0.7389], ["Se", "2n", 0.2473, 0.5, 0.2575]], "relaxed_in": "r²SCAN", "starting_structure": "a calculated one from the Alexandria database"}, "values": {"band_gap_eV": 2.38, "gap_type": "between opposite spins", "valence_top_at": "Γ", "conduction_bottom_at": "zone-boundary point k = (0.5, 0.5, −0.5)", "least_direct_gap_eV": 2.4, "least_direct_gap_at": "Γ"}, "ground_state": {"method": "r²SCAN", "program": "dft", "energy_above_hull_meV_per_atom": 4, "band_gap_eV": 0.66, "magnetic_order": "ferromagnetic", "kind_of_order_is_decided_in_this_method": false}, "notes_on_the_results": {"notes": ["The valence top is in the minority spin, and the conduction bottom in the other.", "The remaining notes are on the crystal's structure and ground state.", "The magnetic order is undecided, since the lowest states are too close to rank with confidence.", "The gap depends on the order: in r²SCAN and on the same k-points, another state, with opposed spins and no net moment, has a gap that is 0.09 eV wider."]}, "run_times": {"this_property": ["HSE06 single point with band energies (8 atoms, 45 k-points, bands at 7 k-points, spin-polarised): 3.5 min on 16 vCPUs (AMD EPYC)."]}}